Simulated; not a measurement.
{"material": "amorphous Ta₀.₆Zn₀.₄O₁.₆₃N₀.₁₈ on Ge", "family": "amorphous insulators on silicon, germanium and other cubic channels", "design": {"channel": "Ge", "host": "Ta", "guest": "Zn", "share": 0.4, "nitrogen": 0.1}, "what": "one periodic stack of amorphous Ta₀.₆Zn₀.₄O₁.₆₃N₀.₁₈ and Ge(001), with two interfaces", "formula": "Ta28Zn19Ge88N10O90", "method": "A stack is periodic, with two abrupt interfaces on Ge(001), and has no native oxide, interlayer, hydrogen or fixed charge. The insulator has just enough extra anions to take the electrons of the faces' cut bonds. The insulator was melted and quenched between the faces by the learned potential PET-MAD, with every mass set to 25 u, under restraints that keep the channel whole, its back bonds free of anions, the anions apart and the film unpolarised. Then r²SCAN relaxed it for up to about eight steps at one k-point, with the channel's inner planes held, and lined up the two sides by the potentials at their atoms. The insulator's edges are medians over 6 cells of the glass alone, which PET-MAD quenched and r²SCAN relaxed. They are from PBE0 with 1/ε∞ of exact exchange, in one snapshot of PET-MAD's zero-point and 300 K vibrations. The channel's edges are HSE06's at r²SCAN's lattice, with the valence edge raised as spin–orbit coupling raises r²SCAN's. The code is our DFT code, but for the channel's lattice and spin–orbit shift and the glass's ε∞, which are VASP's.", "check_against_measurements": {"summary": "This method failed its check, against internal photoemission from one group on 12 channels and photoemission from seven groups on silicon. Between channels, a change in the insulator's conduction edge over the channel's valence edge was 0.68 eV off (root mean square), where 0.5 was allowed and predicting no change gives 0.70. A change of insulator was 0.69 eV off for electrons, against 0.64, and 0.87 for holes, against 0.92. Without silica, both were about twice as far off as predicting no change. Against internal photoemission, the conduction edges of insulators other than silica lay 0.5 eV too low on silicon, on average, and 0.5 eV too high on germanium. Barriers for holes were 0.7 eV too high on average, and Al₂O₃'s and HfO₂'s on silicon 0.9 to 2.3 eV too high. Nine of the alloy channels weren't compared, SiGe among them. The channel's gap, which the barrier for electrons subtracts, is unchecked, as are the density, the permittivity and the bonds.", "properties": {}}, "caveats": ["The potential feels no long-range field, and it sets where the ions near the interface end up, and so the interface's dipole. Melting eight pairs again in r²SCAN moved their mean barriers by up to 0.7 eV, and the standard errors leave that out.", "A stack has a gap if r²SCAN gives it over 0.3 eV at its one k-point. The others are averaged in, and the mean is unsound if they are the majority.", "By our own rule, a cell is partly crystallised if its cations' strongest Bragg peak is over half a perfect crystal's. Glassy ones have 0.15 to 0.4 of it, and some lie between.", "The hybrid's gaps of these glasses can miss those of real films by about 2 eV either way. Silica's is 9.9 eV against a measured 8.9 (Afanas'ev and Stesmans, 2000)."], "this_stack": {"electron_barrier_ev": 1.925, "hole_barrier_ev": 2.479, "r2scan_gap_at_one_k_point_ev": 0.977}, "mean_of_all_stacks": {"electron_barrier_ev": 1.821, "hole_barrier_ev": 2.585, "percent_with_a_gap": 90.0}, "partly_crystallised": false, "strongest_bragg_peak_of_the_cations": 0.232, "mean_atom_of_the_channel_faces": {"bonds_to_insulator_anions": 2.062, "bonds_to_insulator_cations": 0.062, "bonds_along_the_face": 0.0, "share_with_under_four_bonds": 0.0}, "largest_force_left_ev_angstrom": 0.066, "quench_ps": 14.7, "structure_from_learned_potential": {"lattice_angstrom": [[11.361, 0.0, 0.0], [0.0, 11.361, 0.0], [0.0, 0.0, 32.063]], "sites_fractional": [["Ge", 0.9868, 0.9692, 0.4426], ["Ge", 0.2608, 0.2658, 0.4468], ["Ge", 0.9771, 0.4929, 0.4445], ["Ge", 0.2726, 0.7637, 0.4408], ["Ge", 0.4759, 0.9874, 0.4381], ["Ge", 0.7834, 0.2617, 0.443], ["Ge", 0.4801, 0.4866, 0.4401], ["Ge", 0.7654, 0.7656, 0.441], ["Ge", 0.1262, 0.3834, 0.4023], ["Ge", 0.3599, 0.1258, 0.3981], ["Ge", 0.1218, 0.8627, 0.3977], ["Ge", 0.3766, 0.6255, 0.3959], ["Ge", 0.6283, 0.369, 0.4018], ["Ge", 0.8857, 0.1214, 0.399], ["Ge", 0.6257, 0.8786, 0.3985], ["Ge", 0.8662, 0.6177, 0.3969], ["Ge", 0.0068, 0.2532, 0.3561], ["Ge", 0.242, 0.9963, 0.3543], ["Ge", 0.9959, 0.7418, 0.354], ["Ge", 0.2478, 0.5004, 0.3546], ["Ge", 0.4987, 0.2465, 0.3563], ["Ge", 0.7522, 0.003, 0.355], ["Ge", 0.5041, 0.7517, 0.3541], ["Ge", 0.7417, 0.495, 0.3539], ["Ge", 0.125, 0.125, 0.31], ["Ge", 0.375, 0.375, 0.31], ["Ge", 0.125, 0.625, 0.31], ["Ge", 0.375, 0.875, 0.31], ["Ge", 0.625, 0.125, 0.31], ["Ge", 0.875, 0.375, 0.31], ["Ge", 0.625, 0.625, 0.31], ["Ge", 0.875, 0.875, 0.31], ["Ge", 0.0, 0.0, 0.2657], ["Ge", 0.25, 0.25, 0.2657], ["Ge", 0.0, 0.5, 0.2657], ["Ge", 0.25, 0.75, 0.2657], ["Ge", 0.5, 0.0, 0.2657], ["Ge", 0.75, 0.25, 0.2657], ["Ge", 0.5, 0.5, 0.2657], ["Ge", 0.75, 0.75, 0.2657], ["Ge", 0.125, 0.375, 0.2215], ["Ge", 0.375, 0.125, 0.2215], ["Ge", 0.125, 0.875, 0.2215], ["Ge", 0.375, 0.625, 0.2215], ["Ge", 0.625, 0.375, 0.2215], ["Ge", 0.875, 0.125, 0.2215], ["Ge", 0.625, 0.875, 0.2215], ["Ge", 0.875, 0.625, 0.2215], ["Ge", 0.0, 0.25, 0.1772], ["Ge", 0.25, 0.0, 0.1772], ["Ge", 0.0, 0.75, 0.1772], ["Ge", 0.25, 0.5, 0.1772], ["Ge", 0.5, 0.25, 0.1772], ["Ge", 0.75, 0.0, 0.1772], ["Ge", 0.5, 0.75, 0.1772], ["Ge", 0.75, 0.5, 0.1772], ["Ge", 0.125, 0.125, 0.1329], ["Ge", 0.375, 0.375, 0.1329], ["Ge", 0.125, 0.625, 0.1329], ["Ge", 0.375, 0.875, 0.1329], ["Ge", 0.625, 0.125, 0.1329], ["Ge", 0.875, 0.375, 0.1329], ["Ge", 0.625, 0.625, 0.1329], ["Ge", 0.875, 0.875, 0.1329], ["Ge", 0.996, 0.0089, 0.0882], ["Ge", 0.2598, 0.2451, 0.0857], ["Ge", 0.0036, 0.498, 0.0854], ["Ge", 0.2477, 0.7523, 0.0871], ["Ge", 0.5027, 0.0007, 0.0868], ["Ge", 0.748, 0.2543, 0.0861], ["Ge", 0.4963, 0.5056, 0.0878], ["Ge", 0.7581, 0.7425, 0.09], ["Ge", 0.1467, 0.3844, 0.0419], ["Ge", 0.3875, 0.1218, 0.0365], ["Ge", 0.1323, 0.8937, 0.0462], ["Ge", 0.3797, 0.6354, 0.0413], ["Ge", 0.6247, 0.3867, 0.0432], ["Ge", 0.8833, 0.1427, 0.0402], ["Ge", 0.6467, 0.8807, 0.0495], ["Ge", 0.8776, 0.6261, 0.0408], ["Ge", 0.0441, 0.2427, 0.9975], ["Ge", 0.2426, 0.0142, 0.9894], ["Ge", 0.9882, 0.782, 0.0049], ["Ge", 0.2886, 0.4889, 0.9926], ["Ge", 0.5003, 0.2774, 0.9934], ["Ge", 0.7839, 0.9835, 0.0015], ["Ge", 0.534, 0.754, 0.0044], ["Ge", 0.7209, 0.5322, 0.9962], ["Zn", 0.9466, 0.3134, 0.5291], ["O", 0.8008, 0.2879, 0.8922], ["O", 0.7008, 0.0559, 0.8697], ["Ta", 0.4433, 0.1874, 0.6789], ["O", 0.2443, 0.7102, 0.4918], ["O", 0.8863, 0.6834, 0.8708], ["O", 0.9037, 0.3546, 0.4606], ["O", 0.8661, 0.8783, 0.463], ["N", 0.8415, 0.7812, 0.7296], ["O", 0.77, 0.3655, 0.7072], ["Ta", 0.3983, 0.5679, 0.8861], ["O", 0.2507, 0.8994, 0.7191], ["Ta", 0.2312, 0.7977, 0.7618], ["Zn", 0.7875, 0.6771, 0.6041], ["Zn", 0.7903, 0.8168, 0.857], ["O", 0.717, 0.5063, 0.8568], ["Ta", 0.437, 0.7802, 0.6181], ["N", 0.9516, 0.238, 0.7384], ["O", 0.9963, 0.4645, 0.8823], ["O", 0.8793, 0.8734, 0.9801], ["Zn", 0.1022, 0.1237, 0.9229], ["O", 0.6029, 0.1365, 0.6763], ["O", 0.097, 0.0931, 0.9912], ["O", 0.0117, 0.9857, 0.7603], ["O", 0.6855, 0.9951, 0.5371], ["O", 0.7116, 0.5839, 0.5622], ["O", 0.9439, 0.1425, 0.8301], ["O", 0.3839, 0.3716, 0.9772], ["O", 0.5988, 0.6804, 0.7524], ["O", 0.6792, 0.2127, 0.5804], ["O", 0.0686, 0.7068, 0.9655], ["O", 0.5844, 0.2713, 0.9449], ["O", 0.4626, 0.1408, 0.5541], ["O", 0.5393, 0.7627, 0.6631], ["Ta", 0.6392, 0.5833, 0.8043], ["Ta", 0.8455, 0.1374, 0.8771], ["N", 0.0612, 0.4115, 0.5598], ["O", 0.0072, 0.8827, 0.6611], ["N", 0.2468, 0.5433, 0.9397], ["O", 0.8221, 0.0233, 0.7039], ["O", 0.4313, 0.3436, 0.6582], ["O", 0.5795, 0.0001, 0.7968], ["O", 0.7308, 0.5943, 0.678], ["O", 0.8824, 0.4012, 0.804], ["O", 0.9935, 0.1573, 0.5362], ["O", 0.9963, 0.3741, 0.6576], ["Ta", 0.9401, 0.6547, 0.7552], ["N", 0.9763, 0.5939, 0.4873], ["O", 0.6208, 0.6438, 0.9792], ["O", 0.216, 0.1518, 0.5744], ["Zn", 0.5574, 0.3193, 0.7956], ["Ta", 0.2844, 0.2356, 0.7743], ["O", 0.2099, 0.2853, 0.7205], ["Ta", 0.6194, 0.1373, 0.5244], ["O", 0.2672, 0.0883, 0.9408], ["O", 0.0829, 0.9836, 0.4853], ["O", 0.2134, 0.3677, 0.7999], ["Zn", 0.7818, 0.8687, 0.5222], ["Ta", 0.8175, 0.3119, 0.7608], ["O", 0.3819, 0.7169, 0.9073], ["Ta", 0.8955, 0.532, 0.846], ["O", 0.3925, 0.6118, 0.6258], ["Ta", 0.9009, 0.9031, 0.6144], ["Ta", 0.8406, 0.4676, 0.6681], ["O", 0.9222, 0.5714, 0.624], ["N", 0.4699, 0.5677, 0.8284], ["O", 0.0198, 0.6165, 0.808], ["Zn", 0.3071, 0.0168, 0.8886], ["O", 0.7592, 0.392, 0.6243], ["Ta", 0.2144, 0.7277, 0.9361], ["Ta", 0.5923, 0.9428, 0.9235], ["O", 0.0863, 0.1062, 0.675], ["O", 0.4654, 0.7364, 0.5588], ["O", 0.59, 0.3203, 0.5214], ["O", 0.5353, 0.4516, 0.5895], ["O", 0.2093, 0.2181, 0.4949], ["Ta", 0.3637, 0.0469, 0.585], ["O", 0.1271, 0.6537, 0.5782], ["Zn", 0.1097, 0.6354, 0.5179], ["Ta", 0.5433, 0.1062, 0.8415], ["O", 0.0738, 0.751, 0.7399], ["O", 0.4102, 0.1755, 0.8145], ["O", 0.7418, 0.4612, 0.947], ["Zn", 0.0334, 0.7579, 0.848], ["Zn", 0.1149, 0.4423, 0.9216], ["O", 0.048, 0.9425, 0.5792], ["O", 0.9392, 0.5346, 0.7171], ["Ta", 0.1143, 0.0517, 0.5398], ["O", 0.6582, 0.4434, 0.7756], ["O", 0.2864, 0.8334, 0.6317], ["Zn", 0.8421, 0.5751, 0.5223], ["N", 0.7724, 0.8124, 0.6432], ["Ta", 0.9372, 0.9174, 0.7152], ["O", 0.5065, 0.5442, 0.4903], ["Ta", 0.6802, 0.3834, 0.5706], ["Zn", 0.1942, 0.3077, 0.5485], ["Zn", 0.5849, 0.6516, 0.5283], ["O", 0.7491, 0.1815, 0.4877], ["O", 0.3756, 0.3744, 0.4605], ["N", 0.4729, 0.0118, 0.8834], ["O", 0.8407, 0.049, 0.6128], ["Zn", 0.7103, 0.1299, 0.6318], ["O", 0.6218, 0.896, 0.7259], ["O", 0.4138, 0.3823, 0.771], ["Ta", 0.5597, 0.8365, 0.7781], ["O", 0.1529, 0.0432, 0.8676], ["Ta", 0.3234, 0.5013, 0.7995], ["O", 0.387, 0.8673, 0.4608], ["O", 0.3989, 0.8193, 0.781], ["O", 0.8105, 0.405, 0.5354], ["O", 0.2636, 0.5135, 0.8565], ["Ta", 0.6562, 0.3756, 0.9062], ["N", 0.3462, 0.0936, 0.6456], ["O", 0.7126, 0.7276, 0.4917], ["O", 0.1633, 0.8694, 0.8078], ["O", 0.0684, 0.2894, 0.9448], ["O", 0.8052, 0.6221, 0.7923], ["O", 0.6831, 0.8312, 0.9023], ["O", 0.6926, 0.201, 0.772], ["Ta", 0.0746, 0.5062, 0.6056], ["O", 0.9388, 0.9057, 0.8387], ["O", 0.3286, 0.4058, 0.5617], ["O", 0.1557, 0.7675, 0.8865], ["O", 0.5059, 0.8596, 0.9634], ["N", 0.2692, 0.9403, 0.5498], ["Zn", 0.4431, 0.3986, 0.5197], ["O", 0.1791, 0.1204, 0.7887], ["O", 0.258, 0.866, 0.9643], ["O", 0.6927, 0.0323, 0.9589], ["Ta", 0.381, 0.4536, 0.6163], ["O", 0.401, 0.1615, 0.7333], ["O", 0.2701, 0.6246, 0.766], ["Ta", 0.0586, 0.0158, 0.8187], ["Zn", 0.6761, 0.0675, 0.732], ["O", 0.5899, 0.2713, 0.855], ["Zn", 0.1728, 0.8188, 0.5869], ["O", 0.6444, 0.7694, 0.8231], ["O", 0.8701, 0.8007, 0.5665], ["Ta", 0.0623, 0.2546, 0.6963], ["O", 0.5281, 0.0791, 0.4775], ["O", 0.5177, 0.4745, 0.9081], ["O", 0.4849, 0.9365, 0.6012], ["Zn", 0.3571, 0.8196, 0.5224], ["Ta", 0.6941, 0.7563, 0.6912], ["O", 0.215, 0.4545, 0.6323], ["Zn", 0.2227, 0.0015, 0.6741], ["O", 0.9362, 0.0789, 0.9179]]}, "structure_after_r2scan": {"lattice_angstrom": [[11.361, 0.0, 0.0], [0.0, 11.361, 0.0], [0.0, 0.0, 32.063]], "sites_fractional": [["Ge", 0.9831, 0.9675, 0.4439], ["Ge", 0.2589, 0.2672, 0.4459], ["Ge", 0.9733, 0.4906, 0.4455], ["Ge", 0.2682, 0.7599, 0.4416], ["Ge", 0.4707, 0.9833, 0.4389], ["Ge", 0.7795, 0.2605, 0.4434], ["Ge", 0.479, 0.487, 0.4409], ["Ge", 0.7629, 0.7631, 0.4421], ["Ge", 0.124, 0.3843, 0.4027], ["Ge", 0.3595, 0.1245, 0.3986], ["Ge", 0.1197, 0.8637, 0.3988], ["Ge", 0.3752, 0.6248, 0.3962], ["Ge", 0.6272, 0.3707, 0.4026], ["Ge", 0.8829, 0.1211, 0.3998], ["Ge", 0.6238, 0.8772, 0.3998], ["Ge", 0.8658, 0.6165, 0.3977], ["Ge", 0.0052, 0.2525, 0.356], ["Ge", 0.2416, 0.9958, 0.3541], ["Ge", 0.9955, 0.7418, 0.354], ["Ge", 0.2469, 0.4993, 0.3541], ["Ge", 0.4985, 0.2464, 0.3563], ["Ge", 0.7512, 0.0012, 0.3551], ["Ge", 0.5032, 0.7513, 0.354], ["Ge", 0.7413, 0.4953, 0.3537], ["Ge", 0.125, 0.125, 0.31], ["Ge", 0.375, 0.375, 0.31], ["Ge", 0.125, 0.625, 0.31], ["Ge", 0.375, 0.875, 0.31], ["Ge", 0.625, 0.125, 0.31], ["Ge", 0.875, 0.375, 0.31], ["Ge", 0.625, 0.625, 0.31], ["Ge", 0.875, 0.875, 0.31], ["Ge", 0.0, 0.0, 0.2657], ["Ge", 0.25, 0.25, 0.2657], ["Ge", 0.0, 0.5, 0.2657], ["Ge", 0.25, 0.75, 0.2657], ["Ge", 0.5, 0.0, 0.2657], ["Ge", 0.75, 0.25, 0.2657], ["Ge", 0.5, 0.5, 0.2657], ["Ge", 0.75, 0.75, 0.2657], ["Ge", 0.125, 0.375, 0.2215], ["Ge", 0.375, 0.125, 0.2215], ["Ge", 0.125, 0.875, 0.2215], ["Ge", 0.375, 0.625, 0.2215], ["Ge", 0.625, 0.375, 0.2215], ["Ge", 0.875, 0.125, 0.2215], ["Ge", 0.625, 0.875, 0.2215], ["Ge", 0.875, 0.625, 0.2215], ["Ge", 0.0, 0.25, 0.1772], ["Ge", 0.25, 0.0, 0.1772], ["Ge", 0.0, 0.75, 0.1772], ["Ge", 0.25, 0.5, 0.1772], ["Ge", 0.5, 0.25, 0.1772], ["Ge", 0.75, 0.0, 0.1772], ["Ge", 0.5, 0.75, 0.1772], ["Ge", 0.75, 0.5, 0.1772], ["Ge", 0.125, 0.125, 0.1329], ["Ge", 0.375, 0.375, 0.1329], ["Ge", 0.125, 0.625, 0.1329], ["Ge", 0.375, 0.875, 0.1329], ["Ge", 0.625, 0.125, 0.1329], ["Ge", 0.875, 0.375, 0.1329], ["Ge", 0.625, 0.625, 0.1329], ["Ge", 0.875, 0.875, 0.1329], ["Ge", 0.997, 0.0082, 0.0885], ["Ge", 0.2596, 0.2444, 0.0861], ["Ge", 0.002, 0.4977, 0.0867], ["Ge", 0.247, 0.7519, 0.0881], ["Ge", 0.5007, 0.0014, 0.0878], ["Ge", 0.7475, 0.2529, 0.0874], ["Ge", 0.4958, 0.5048, 0.0883], ["Ge", 0.7577, 0.7409, 0.091], ["Ge", 0.1405, 0.3815, 0.0434], ["Ge", 0.383, 0.117, 0.0363], ["Ge", 0.1313, 0.89, 0.0465], ["Ge", 0.3749, 0.6326, 0.0419], ["Ge", 0.6216, 0.3814, 0.0447], ["Ge", 0.8778, 0.1388, 0.0412], ["Ge", 0.6422, 0.8772, 0.0515], ["Ge", 0.8737, 0.6207, 0.0417], ["Ge", 0.0366, 0.24, 0.9997], ["Ge", 0.2319, 0.015, 0.9903], ["Ge", 0.9847, 0.778, 0.0088], ["Ge", 0.2807, 0.4843, 0.9953], ["Ge", 0.4947, 0.2736, 0.9962], ["Ge", 0.7795, 0.9775, 0.0045], ["Ge", 0.5308, 0.7487, 0.0075], ["Ge", 0.7151, 0.5252, 0.9981], ["Zn", 0.9352, 0.3129, 0.528], ["O", 0.7889, 0.2765, 0.8946], ["O", 0.6827, 0.0447, 0.876], ["Ta", 0.4274, 0.1799, 0.6812], ["O", 0.2381, 0.7065, 0.4926], ["O", 0.8672, 0.6626, 0.8737], ["O", 0.9019, 0.3498, 0.462], ["O", 0.8617, 0.877, 0.4643], ["N", 0.825, 0.7641, 0.7339], ["O", 0.7533, 0.3516, 0.7066], ["Ta", 0.3884, 0.5559, 0.8887], ["O", 0.2287, 0.8874, 0.7222], ["Ta", 0.2162, 0.7832, 0.7645], ["Zn", 0.7815, 0.6738, 0.6056], ["Zn", 0.7732, 0.7975, 0.8593], ["O", 0.7003, 0.4867, 0.86], ["Ta", 0.4238, 0.7732, 0.62], ["N", 0.9407, 0.2255, 0.7385], ["O", 0.9843, 0.4495, 0.8842], ["O", 0.8779, 0.8702, 0.9837], ["Zn", 0.0916, 0.1223, 0.9237], ["O", 0.5867, 0.1282, 0.6769], ["O", 0.0872, 0.09, 0.996], ["O", 0.9955, 0.9673, 0.7651], ["O", 0.682, 0.9939, 0.5391], ["O", 0.7019, 0.5823, 0.5641], ["O", 0.9308, 0.1247, 0.8349], ["O", 0.3761, 0.3665, 0.9825], ["O", 0.5809, 0.6668, 0.7553], ["O", 0.675, 0.2114, 0.5796], ["O", 0.0699, 0.7053, 0.9701], ["O", 0.5748, 0.2638, 0.9475], ["O", 0.4591, 0.1334, 0.5582], ["O", 0.5272, 0.7548, 0.6648], ["Ta", 0.6205, 0.5711, 0.8043], ["Ta", 0.8307, 0.1238, 0.8814], ["N", 0.0485, 0.4038, 0.5622], ["O", 0.9987, 0.8722, 0.6642], ["N", 0.2392, 0.5369, 0.9425], ["O", 0.814, 0.0039, 0.7084], ["O", 0.4162, 0.3353, 0.6596], ["O", 0.5619, 0.9852, 0.8034], ["O", 0.7178, 0.5842, 0.6803], ["O", 0.8651, 0.3832, 0.8057], ["O", 0.985, 0.1558, 0.5386], ["O", 0.9844, 0.3674, 0.6583], ["Ta", 0.9232, 0.6365, 0.758], ["N", 0.9707, 0.5878, 0.4895], ["O", 0.6167, 0.6384, 0.9825], ["O", 0.2084, 0.1483, 0.5744], ["Zn", 0.5487, 0.2998, 0.7962], ["Ta", 0.2683, 0.2201, 0.7769], ["O", 0.1968, 0.2699, 0.7226], ["Ta", 0.6114, 0.1334, 0.5252], ["O", 0.2561, 0.1025, 0.9442], ["O", 0.0734, 0.9798, 0.4884], ["O", 0.1953, 0.3521, 0.8019], ["Zn", 0.7788, 0.8684, 0.5231], ["Ta", 0.8058, 0.2984, 0.7598], ["O", 0.3735, 0.7063, 0.91], ["Ta", 0.8786, 0.5118, 0.8482], ["O", 0.3784, 0.6057, 0.6278], ["Ta", 0.8904, 0.9022, 0.6183], ["Ta", 0.8271, 0.4569, 0.6688], ["O", 0.911, 0.5664, 0.6274], ["N", 0.4555, 0.555, 0.8308], ["O", 0.003, 0.598, 0.8108], ["Zn", 0.2907, 0.9904, 0.8997], ["O", 0.7468, 0.3854, 0.6244], ["Ta", 0.2065, 0.7201, 0.9358], ["Ta", 0.5865, 0.935, 0.9264], ["O", 0.0764, 0.0973, 0.6746], ["O", 0.4549, 0.7327, 0.5608], ["O", 0.5759, 0.3165, 0.5228], ["O", 0.5249, 0.4488, 0.5913], ["O", 0.2057, 0.2221, 0.494], ["Ta", 0.3534, 0.0426, 0.5874], ["O", 0.1144, 0.6468, 0.5803], ["Zn", 0.1042, 0.6315, 0.5195], ["Ta", 0.5213, 0.094, 0.8467], ["O", 0.0558, 0.7357, 0.7434], ["O", 0.3895, 0.1591, 0.8186], ["O", 0.7323, 0.4532, 0.9489], ["Zn", 0.0124, 0.7392, 0.8501], ["Zn", 0.1097, 0.4371, 0.9216], ["O", 0.0371, 0.9418, 0.5837], ["O", 0.9217, 0.5136, 0.7211], ["Ta", 0.1018, 0.0466, 0.543], ["O", 0.6414, 0.4299, 0.7771], ["O", 0.2731, 0.827, 0.6353], ["Zn", 0.8297, 0.5752, 0.5215], ["N", 0.7655, 0.8058, 0.6474], ["Ta", 0.9272, 0.8964, 0.7191], ["O", 0.5007, 0.5429, 0.4917], ["Ta", 0.6685, 0.383, 0.57], ["Zn", 0.1822, 0.3046, 0.5476], ["Zn", 0.5766, 0.652, 0.5298], ["O", 0.7386, 0.1808, 0.4878], ["O", 0.3739, 0.3749, 0.4601], ["N", 0.4572, 0.002, 0.8903], ["O", 0.8279, 0.0467, 0.6194], ["Zn", 0.6922, 0.1313, 0.6312], ["O", 0.609, 0.8848, 0.7293], ["O", 0.3998, 0.3652, 0.7759], ["Ta", 0.5444, 0.8275, 0.7811], ["O", 0.1382, 0.021, 0.8728], ["Ta", 0.3067, 0.484, 0.8027], ["O", 0.3816, 0.8638, 0.4619], ["O", 0.3836, 0.8078, 0.7828], ["O", 0.7966, 0.4051, 0.5339], ["O", 0.256, 0.4887, 0.8607], ["Ta", 0.6468, 0.3683, 0.9075], ["N", 0.331, 0.0849, 0.6481], ["O", 0.711, 0.7235, 0.4932], ["O", 0.151, 0.853, 0.8111], ["O", 0.0591, 0.2858, 0.9472], ["O", 0.789, 0.6049, 0.7959], ["O", 0.6735, 0.8184, 0.9065], ["O", 0.6821, 0.1862, 0.7711], ["Ta", 0.0625, 0.4983, 0.6078], ["O", 0.9247, 0.8884, 0.8433], ["O", 0.318, 0.4009, 0.5629], ["O", 0.1405, 0.7306, 0.8861], ["O", 0.4983, 0.8546, 0.9674], ["N", 0.2582, 0.9328, 0.5534], ["Zn", 0.4297, 0.3978, 0.5197], ["O", 0.1629, 0.1057, 0.7929], ["O", 0.2428, 0.8779, 0.9541], ["O", 0.6871, 0.0242, 0.9624], ["Ta", 0.3699, 0.4472, 0.6174], ["O", 0.3902, 0.1519, 0.7363], ["O", 0.2537, 0.6099, 0.7699], ["Ta", 0.0462, 0.9992, 0.8229], ["Zn", 0.665, 0.0556, 0.7301], ["O", 0.5749, 0.2582, 0.8574], ["Zn", 0.1627, 0.8113, 0.5884], ["O", 0.6284, 0.7546, 0.8256], ["O", 0.8586, 0.8027, 0.57], ["Ta", 0.0514, 0.2435, 0.6959], ["O", 0.5156, 0.0699, 0.4809], ["O", 0.5055, 0.4649, 0.9122], ["O", 0.4719, 0.93, 0.6043], ["Zn", 0.3481, 0.8182, 0.5233], ["Ta", 0.6813, 0.7459, 0.6927], ["O", 0.2036, 0.4472, 0.6338], ["Zn", 0.2078, 0.981, 0.6734], ["O", 0.9241, 0.075, 0.9227]]}, "definitions": "The barrier for holes is the channel's valence edge less the insulator's, and that for electrons is the insulator's conduction edge less the channel's. By our own rule, the glass's valence edge passes over one filled level for every 20 anions, which in oxides usually puts it 0.2 to 0.7 eV under the highest, and with nitrogen can put it further. Its conduction edge passes over up to as many empty levels that are spread over fewer than ten atoms.", "run_times": ["r²SCAN and HSE06 on the channel's crystal in our DFT code (8 atoms): 44 s on 16 vCPUs (Intel Xeon).", "melt, quench and vibrations of the glass with PET-MAD, 6 runs (107 atoms): 2,557 to 2,796 s each on 4 vCPUs (AMD EPYC).", "r²SCAN relaxation of the glass in our DFT code, 6 runs (107 atoms): 301 to 805 s each on 16 vCPUs (AMD EPYC, Intel Xeon).", "levels of the glass in our DFT code, once with HSE06 and twice with dielectric-dependent PBE0, 6 runs (107 atoms): 282 to 691 s each on 16 vCPUs (AMD EPYC, Intel Xeon).", "melt and quench of the insulator on the channel with PET-MAD, 10 runs (235 atoms): 1,018 to 1,513 s each on 16 vCPUs (AMD EPYC).", "r²SCAN relaxation of the stack in our DFT code, 10 runs (235 atoms): 242 to 558 s each on 16 vCPUs (AMD EPYC, Intel Xeon)."]}